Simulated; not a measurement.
{"formula": "GdInTe2", "space_group": "R-3m", "property": "magnetic ground state among collinear orders", "method": {"name": "r²SCAN+rVV10", "program": "dft", "known_error": "On compounds whose moments are Gd's in our tests, it told rightly whether a magnet has a net moment or is an antiferromagnet in 74 of 88, and gave a net moment to 14 of the 68 antiferromagnets. Its competing phases and elements may have used any of our builds. Put on one zero, their energies agreed within 0.13 meV per atom in nine of ten, but about one magnetic run in fifty ended in another state."}, "notes": ["The moments are spins alone, and a site's is that within a sphere whose radius is about 0.4 of its atom's shortest bond.", "The values with spin–orbit coupling rest on a further run, with no atom moved and the spins started along c. All the others leave it out.", "The ground state's two gaps alone don't show whether spin–orbit coupling has inverted the bands."], "caution": "Some of these results are doubtful; see the notes after them.", "values": {"magnetic_order": "antiferromagnetic", "kind_of_order_is_decided_in_this_method": true, "net_moment_μB_per_formula_unit": 0.0, "site_moments_μB": {"Gd": [7.04, -7.04]}, "with_spin_orbit": {"sizes_of_spin_moments_μB": {"Gd": 7.02}}, "without_it_on_the_same_k_points": {"sizes_of_spin_moments_μB": {"Gd": 7.04}}, "list_of_orders": [{"order": "the ground state's order (spins opposed in 2/3 of the Gd–Gd pairs at 4.40 Å and 1/3 at 8.42 Å)", "energy_meV_per_magnetic_atom": -3.1}, {"order": "spins opposed in 2/3 of the Gd–Gd pairs at 4.40 Å and 2/3 at 8.42 Å", "energy_meV_per_magnetic_atom": -2.5}, {"order": "spins opposed in none of the Gd–Gd pairs at 4.40 Å and all at 8.42 Å", "energy_meV_per_magnetic_atom": -2.0}, {"order": "parallel spins", "energy_meV_per_magnetic_atom": 0}]}, "structure": {"cell": {"a": 4.406, "c": 24.065}, "sites": [["Gd", "3a", 0, 0, 0], ["In", "3b", 0, 0, 0.5], ["Te", "6c", 0, 0, 0.2589]], "relaxed_in": "r²SCAN+rVV10", "starting_structure": "a calculated one from the Alexandria database"}, "ground_state": {"method": "r²SCAN+rVV10", "program": "dft", "energy_above_hull_meV_per_atom": 20}, "notes_on_the_results": {"notes": ["By their coarse meshes of k-points, the list's energies can be several meV off.", "Spins are opposed in 2/3 of the Gd–Gd pairs at 4.41 Å. The spins form alternating (101) layers, 3.8 Å apart.", "This is the lowest state found from four collinear starts. The list's distances and energies, per Gd, are from rougher runs with fewer k-points, on the structure relaxed from parallel spins. With the two compared states relaxed and with the full k-points, this state lies 3.9 meV per Gd below parallel spins.", "In r²SCAN+rVV10, a gap as narrow as this crystal's is often half the real one, or less."]}}